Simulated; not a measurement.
{"formula": "CuInTe2", "space_group": "I-42d", "property": "relaxed structure and ground state", "method": {"name": "vdW-DF2", "program": "VASP 6.6.1", "in_general": "The crystal is relaxed with density functional theory in VASP, a plane-wave PAW code, using vdW-DF2, a nonlocal van der Waals functional, with spin. DFT starts from a learned potential's guess (PET-MAD or PET-OMat) where that lies near the starting structure, and from the starting structure too where the guess goes far. A few collinear magnetic orders are tried wherever a moment survives, and the relaxation keeps the starting symmetry unless such an order lowers it. All this is at 0 K, for perfectly ordered crystals, without zero-point energy, spin–orbit coupling or a Hubbard U. VASP gives the energies, forces and stresses, and our own optimiser moves the atoms and the cell, with the stress corrected for the finite cutoff."}, "values": {"volume_Å3_per_atom": 34.47, "density_g_per_cm3": 5.22, "formation_energy_eV_per_atom": -0.3, "band_gap_eV": 0.0, "magnetic_order": "none"}, "structure": {"cell": {"a": 6.498, "c": 13.063}, "sites": [["Cu", "4a", 0, 0, 0], ["In", "4b", 0, 0, 0.5], ["Te", "8d", 0.2169, 0.25, 0.125]], "relaxed_in": "vdW-DF2", "starting_structure": "a measured one from the Crystallography Open Database", "before_relaxation": {"space_group": "I-42d", "cell": {"a": 6.167, "c": 12.34}, "sites": [["Cu", "4a", 0, 0, 0], ["In", "4b", 0, 0, 0.5], ["Te", "8d", 0.225, 0.25, 0.125]]}}, "measured": ["Measured at an unlisted temperature: a = 6.167 Å and c = 12.340 Å (Hahn et al., Zeitschrift für anorganische und allgemeine Chemie 271, 153, 1953; COD 1542207). The relaxed volume is 17.5% larger. In the measured cell, the relaxed fractional coordinates put every atom within 0.05 Å of its measured place."], "notes_on_the_results": {"notes": ["Relaxed CuInTe₂: space group I-42d, 8 atoms in the primitive cell, 34.47 Å³ per atom, 5.22 g/cm³", "Neighbours: Cu has 4 Te at 2.70 Å [CuTe₄ tetrahedron]. In has 4 Te at 2.95 Å [InTe₄ tetrahedron]. Te has 2 Cu at 2.70 Å and 2 In at 2.95 Å.", "Formation energy: −0.300 eV per atom, from fcc Cu (space group Fm-3m), tetragonal In (space group I4/mmm) and trigonal Te (space group P3_121).", "Magnetism: no moments. No lower state came from starting with parallel spins.", "Band gap (vdW-DF2): none, or under 0.05 eV, as the valence and conduction bands touch or nearly do. The density of states at the Fermi level, averaged over about 0.1 eV, is under 0.02 per eV per atom."]}, "run_times": {"this_calculation": ["VASP, vdW-DF2 single point, 4 runs (8 atoms): from 26 s (16 k-points, spin-polarised, light settings) to 71 s (5×5×5 k-mesh, light settings) on 16 vCPUs, summing to 3.9 min.", "The learned potential PET-OMat, finite-difference Hessian to precondition DFT's relaxation (8 atoms): 12 s on 4 vCPUs (AMD EPYC).", "VASP, vdW-DF2 relaxation (8 atoms, 75 k-points, 3 steps): 2.1 min on 16 vCPUs (AMD EPYC).", "VASP, vdW-DF2 single point with band energies (8 atoms, 200 k-points, bands at 217 k-points): 3.9 min on 16 vCPUs (AMD EPYC).", "Together these used 2.7 vCPU-hours."]}}